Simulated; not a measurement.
{"series": "Capture at the levels of Pd_Ga in In₀.₅Ga₀.₅As, with In and Ga in alternate (001) planes (the real alloy is mostly random)", "what_changes": "the charge", "about": "These values are gathered from the members' own records, and the series may have further members that aren't given here. A pair of members is compared in the methods that have both. The methods disagree on it if two put it in opposite orders, each by more than any stated margin, and it's otherwise too close to tell if one is within that margin. Signs are counted likewise. A percentage is null where the mean size is within the margin. Agreement between methods doesn't show that they're right.", "quantities": [{"quantity": "the level above the valence band, in eV", "methods_and_checks": ["DFT, in supercells of 120 to 224 sites, with the screened hybrid HSE06, r²SCAN with 1/ε∞ of exact exchange (DD-r²SCAN), the middle-range hybrid HISS and plain r²SCAN. Each has its own band edges and its own curves, along the line between the two charges' minima. A small v is a vacancy. HSE06's levels passed their lab check, missing 55 measured ones, mostly in Si, Ge and GaN, by 0.13 eV on average (10% of the gap), while HISS's and r²SCAN's failed it. HSE06's differences within a host missed by 0.14 eV, nearly their own mean size, its only three in oxides were about 0.4 eV too shallow, and no gate oxide or silicon nitride was checked."], "members": [{"member": "(+1/0)", "HISS": 0.04, "r²SCAN": 0.04}, {"member": "(0/-1)", "note": "It's outside the gap in r²SCAN.", "HSE06": 0.38, "DD-r²SCAN": 0.44, "HISS": 0.44, "r²SCAN": 0.31}]}, {"quantity": "the mean of the two charges' relaxation energies, in eV", "methods_and_checks": ["DFT, in supercells of 120 to 224 sites, with the screened hybrid HSE06, r²SCAN with 1/ε∞ of exact exchange (DD-r²SCAN), the middle-range hybrid HISS and plain r²SCAN. Each has its own band edges and its own curves, along the line between the two charges' minima. A small v is a vacancy. These missed their lab check: 20 in HSE06, mostly in GaN, were too large by 0.17 eV on average (53% of their mean), as an offset and not a factor, though changes within a host were good to 28%."], "members": [{"member": "(+1/0)", "HISS": 0.07, "r²SCAN": 0.04}, {"member": "(0/-1)", "HSE06": 0.14, "DD-r²SCAN": 0.13, "HISS": 0.16, "r²SCAN": 0.11}]}, {"quantity": "the classical barrier to capturing an electron, in eV, where the level is in the gap and the curves give one under 2.5", "methods_and_checks": ["DFT, in supercells of 120 to 224 sites, with the screened hybrid HSE06, r²SCAN with 1/ε∞ of exact exchange (DD-r²SCAN), the middle-range hybrid HISS and plain r²SCAN. Each has its own band edges and its own curves, along the line between the two charges' minima. A small v is a vacancy. These missed their lab check: half of 16 in HSE06 were 0.12 to 2.3 eV where the measured activation energy is under 0.09, so a high one doesn't show that the real capture is slow."], "members": [{"member": "(+1/0)", "note": "HSE06's, DD-r²SCAN's, HISS's and r²SCAN's rest on an extended curve."}, {"member": "(0/-1)"}]}, {"quantity": "the classical barrier to capturing a hole, in eV, where the level is in the gap and the curves give one under 2.5", "methods_and_checks": ["DFT, in supercells of 120 to 224 sites, with the screened hybrid HSE06, r²SCAN with 1/ε∞ of exact exchange (DD-r²SCAN), the middle-range hybrid HISS and plain r²SCAN. Each has its own band edges and its own curves, along the line between the two charges' minima. A small v is a vacancy. These missed their lab check: half of 16 in HSE06 were 0.12 to 2.3 eV where the measured activation energy is under 0.09, so a high one doesn't show that the real capture is slow."], "members": [{"member": "(+1/0)", "HSE06": 0.0, "DD-r²SCAN": 0.02, "HISS": 0.0, "r²SCAN": 0.0}, {"member": "(0/-1)", "note": "HSE06's, DD-r²SCAN's and HISS's rest on an extended curve."}]}]}